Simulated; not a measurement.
{"material": "amorphous Ge₂₂Sb₁₃S₄₄Se₂₁", "family": "selector and phase-change alloys", "design": {"base": "S", "second": "Ge", "second_percent": 22, "third": "Se", "third_percent": 21, "fourth": "Sb", "fourth_percent": 13}, "nominal_atomic_percent": {"Ge": 22.0, "S": 44.0, "Sb": 13.0, "Se": 21.0}, "method": "One cell of this glass, which learned potentials quenched from the melt and DFT then relaxed. One cell's values scatter about the glass's. The melts were cooled under a load, which was chosen to bring six trial glasses near their measured densities. So fast a quench leaves more disorder than a real glass has, and the composition may really crystallise or unmix. VASP then calculated the cells in r²SCAN+rVV10 at one k-point, without spin. A cell counts as relaxed if no force is over 0.15 eV/Å. A learned potential proposes how the ions follow a strain or a field, and directions in which it slides are pinned. That can leave one cell's modulus a fifth too high. The moduli are Voigt's averages, an upper bound. Neighbours are counted within 0.4 Å of the sum of their covalent radii but not across four-membered rings, and their means are over the atoms. The mean bond length averages each kind of bond's median. The formation energy is from the elements' crystals and molecules, whose runs had their own cutoff and k-meshes, with no correction. The electrons' responses are plain r²SCAN's. The spectrum is of independent electrons on a finer mesh, with the empty bands raised by HSE06's shift. Tauc's line is fitted where α is 100,000 to 400,000 per cm. The index is at 1550 nm, from that spectrum alone. The index leaves out the defects' absorption, below the Tauc gap or under 0.25 eV in r²SCAN. A nearly gapless cell's index can be a fifth from the others'.", "check_against_measurements": {"summary": "Against measurements on chalcogenide films and glasses, this method's mean error, and its root-mean-square error in a change, were: density 3% low and 4% (32 cases, and 1 with no value); Young's modulus 14% low and 20% (32 cases); index 7% high and 11% (18 cases); dielectric constant κ 4% high and 24% (8 cases, and 2 with no value); Tauc gap 22% low and 29% (27 cases). Over amorphous materials of all sorts, they were 1% high and 2% for 50 bond lengths, and 1% high and 13% for 53 coordination numbers. Between like materials the Tauc gap did no better than predicting no change. There were too few cases to judge dielectric constant κ. No formation energy or thermal conductivity was compared.", "properties": {"density": {"bar": "met", "least_change_taken_as_resolved": "10%"}, "Young's modulus": {"bar": "missed, with an error in a change of 20%, against a bar of 13% and 44% for predicting no change", "least_change_taken_as_resolved": "22%"}, "refractive index": {"bar": "missed, with an error in a change of 11%, against a bar of 3.5% and 22% for predicting no change", "least_change_taken_as_resolved": "13%"}, "mean bond length": {"bar": "missed, with an error in a change of 2.7% among films, against a bar of 2% and 22% for predicting no change", "least_change_taken_as_resolved": "4%"}, "mean coordination number": {"bar": "missed, with an error in a change of 13% (15% among films), against a bar of 10% and 69% for predicting no change", "least_change_taken_as_resolved": "17%"}}, "failed": {"Tauc gap, between like materials": "an error in a change of 29%, against a bar of 9% and 24% for predicting no change"}}, "atoms_in_the_cell": {"Ge": 21, "S": 42, "Sb": 12, "Se": 20}, "density_g_per_cm3": 3.606, "youngs_modulus_gpa": 19.679, "mean_coordination": 2.568, "mean_bond_length_angstrom": 2.351, "formation_energy_ev_per_atom": -0.241, "static_dielectric_constant": 9.198, "refractive_index": 2.389, "tauc_gap_ev": 2.144, "bulk_modulus_gpa": 13.604, "shear_modulus_gpa": 7.816, "electronic_dielectric_constant": 5.654, "hse06_gap_between_levels_at_gamma_ev": 1.143, "failures": [], "structure_from_the_learned_potential": {"cubic_cell_side_angstrom": 13.82, "positions_angstrom": {"Ge": [[1.427, 7.063, 4.681], [8.729, 10.583, 7.633], [12.008, 11.182, 8.845], [6.054, 6.244, 3.784], [7.777, 13.519, 1.525], [12.613, 4.136, 10.369], [5.586, 3.508, 10.517], [11.671, 4.32, 0.241], [12.239, 1.727, 5.781], [6.376, 11.869, 6.256], [3.127, 11.251, 11.534], [2.667, 1.001, 2.698], [7.431, 0.929, 12.091], [4.413, 9.019, 5.822], [7.222, 4.056, 5.3], [9.024, 11.56, 12.515], [9.848, 8.729, 10.144], [9.919, 3.311, 7.615], [5.876, 0.888, 4.341], [4.515, 7.922, 11.809], [12.367, 7.423, 2.322]], "S": [[4.169, 1.7, 1.215], [10.244, 7.94, 2.329], [1.974, 12.723, 2.731], [4.356, 11.275, 5.643], [9.269, 8.493, 8.006], [11.9, 9.558, 10.391], [7.53, 7.948, 13.802], [8.284, 10.089, 11.014], [1.834, 5.168, 5.652], [12.216, 11.03, 3.206], [10.038, 12.156, 8.463], [3.504, 11.863, 13.633], [6.156, 5.42, 9.502], [13.63, 2.788, 7.121], [0.965, 2.416, 2.886], [9.668, 6.711, 10.9], [5.134, 4.9, 5.372], [3.928, 2.469, 9.477], [5.44, 13.798, 11.982], [7.66, 3.334, 7.348], [9.207, 13.542, 11.488], [11.732, 2.118, 0.32], [10.608, 5.016, 6.493], [9.736, 13.37, 2.494], [3.72, 1.34, 4.677], [6.046, 13.042, 2.889], [7.281, 2.483, 3.7], [5.255, 3.859, 12.648], [6.752, 11.305, 8.371], [2.165, 4.635, 0.184], [8.195, 5.803, 4.339], [6.624, 0.241, 6.343], [3.418, 8.214, 13.709], [3.07, 6.767, 10.551], [10.384, 1.251, 6.9], [12.694, 5.287, 12.308], [11.517, 2.572, 3.854], [13.594, 5.714, 9.165], [2.817, 12.881, 10.006], [0.798, 0.266, 13.205], [5.54, 5.478, 1.773], [7.484, 2.312, 10.334]], "Sb": [[9.988, 10.825, 2.165], [11.5, 12.037, 5.335], [12.783, 1.053, 2.399], [3.243, 4.69, 2.396], [4.974, 0.174, 9.587], [9.948, 7.378, 13.387], [13.199, 5.163, 6.741], [12.689, 0.439, 11.636], [3.118, 2.637, 12.972], [4.079, 6.101, 8.363], [1.157, 7.903, 12.746], [1.171, 11.93, 0.502]], "Se": [[2.069, 8.936, 6.005], [8.2, 10.651, 5.314], [9.407, 4.914, 0.209], [7.246, 11.559, 0.254], [13.443, 12.954, 9.404], [12.917, 7.651, 4.636], [7.642, 1.813, 0.439], [5.543, 8.553, 3.791], [5.542, 8.15, 7.716], [11.051, 10.945, 13.56], [6.673, 6.89, 12.021], [4.964, 10.016, 10.801], [10.385, 3.389, 9.996], [0.985, 10.227, 11.464], [13.574, 8.978, 0.94], [12.665, 10.207, 6.793], [13.552, 13.636, 5.365], [12.947, 5.159, 2.041], [2.365, 7.159, 2.564], [0.328, 2.336, 10.639]]}}, "structure_relaxed_by_dft": {"cubic_cell_side_angstrom": 13.964, "positions_angstrom": {"Ge": [[1.286, 7.138, 4.754], [8.785, 10.813, 7.733], [12.114, 11.318, 8.91], [6.104, 6.312, 3.758], [7.881, 13.676, 1.575], [12.794, 4.112, 10.473], [5.641, 3.523, 10.674], [11.808, 4.438, 0.137], [12.245, 1.585, 5.603], [6.33, 11.994, 6.424], [3.151, 11.379, 11.752], [2.706, 1.034, 2.69], [7.508, 0.978, 12.269], [4.523, 8.99, 5.981], [7.352, 4.155, 5.263], [9.122, 11.739, 12.673], [9.924, 8.93, 10.245], [10.196, 3.418, 7.514], [5.892, 0.885, 4.415], [4.547, 8.05, 12.038], [12.476, 7.507, 2.321]], "S": [[4.247, 1.788, 1.266], [10.355, 8.023, 2.32], [1.981, 12.915, 2.737], [4.326, 11.251, 5.836], [9.348, 8.722, 8.095], [12.004, 9.703, 10.463], [7.609, 8.056, 13.953], [8.365, 10.264, 11.164], [1.37, 4.99, 5.538], [12.25, 11.034, 3.234], [10.175, 12.36, 8.528], [3.51, 12.021, 13.85], [6.186, 5.42, 9.626], [13.702, 2.344, 7.193], [0.971, 2.426, 2.847], [9.769, 6.887, 10.967], [5.256, 4.989, 5.408], [3.964, 2.457, 9.686], [5.493, 0.053, 12.243], [8.041, 3.99, 7.397], [9.275, 13.718, 11.631], [11.886, 2.227, 0.217], [11.225, 5.078, 6.326], [9.847, 13.474, 2.537], [3.734, 1.413, 4.676], [6.116, 13.205, 2.938], [7.407, 2.434, 3.837], [5.301, 3.903, 12.807], [6.824, 11.502, 8.542], [2.225, 4.671, 0.208], [8.282, 5.834, 4.136], [6.457, 0.251, 6.485], [3.455, 8.328, 13.962], [3.105, 6.878, 10.758], [10.319, 1.352, 6.703], [12.905, 5.363, 12.315], [11.703, 2.619, 3.74], [13.85, 5.657, 9.132], [2.83, 13.051, 10.271], [0.748, 0.261, 13.323], [5.542, 5.557, 1.753], [7.565, 2.349, 10.49]], "Sb": [[10.027, 10.901, 2.153], [11.561, 12.016, 5.365], [12.951, 1.09, 2.216], [3.315, 4.645, 2.4], [5.007, 0.159, 9.851], [10.001, 7.51, 13.443], [13.49, 4.67, 6.987], [12.837, 0.388, 11.666], [3.193, 2.654, 13.139], [4.111, 6.245, 8.582], [1.173, 8.053, 13.053], [1.16, 12.071, 0.511]], "Se": [[2.205, 8.562, 6.426], [8.21, 10.915, 5.421], [9.548, 4.994, 0.032], [7.326, 11.743, 0.26], [13.623, 13.025, 9.501], [12.981, 7.763, 4.669], [7.79, 1.833, 0.494], [5.571, 8.616, 3.892], [5.693, 8.174, 7.863], [11.141, 11.111, 13.723], [6.704, 7.025, 12.166], [4.969, 10.129, 10.99], [10.564, 3.516, 9.889], [0.996, 10.365, 11.711], [13.768, 9.111, 1.084], [12.874, 10.348, 6.895], [13.57, 13.67, 5.23], [13.093, 5.26, 1.931], [2.405, 7.133, 2.741], [0.357, 2.331, 10.718]]}}, "run_times": ["melt and quench on a learned NEP in LAMMPS, and an anneal on PET-MAD-S 1.6, 6 runs (95 to 101 atoms): 653 to 803 s each on 4 vCPUs (Intel Xeon).", "r²SCAN+rVV10 relaxation in VASP, 6 runs (95 to 101 atoms): 353 to 3,164 s each on 16 vCPUs (AMD EPYC, Intel Xeon).", "r²SCAN response to a field in VASP, 4 runs (95 to 101 atoms): 1,294 to 2,706 s each on 16 vCPUs (AMD EPYC, Intel Xeon).", "r²SCAN+rVV10 force constants in VASP, 3 runs (95 to 101 atoms): 569 to 963 s each on 16 vCPUs (AMD EPYC, Intel Xeon).", "r²SCAN+rVV10 elastic constants in VASP, 5 runs (95 to 101 atoms): 773 to 1,552 s each on 16 vCPUs (AMD EPYC, Intel Xeon).", "HSE06 levels in VASP, 4 runs (95 to 101 atoms): 130 to 666 s each on 16 vCPUs (AMD EPYC, Intel Xeon).", "r²SCAN optical spectrum in VASP, 4 runs (95 to 101 atoms): 372 to 780 s each on 16 vCPUs (AMD EPYC).", "r²SCAN+rVV10 force constants in VASP, with no result: 453 s on 16 vCPUs (Intel Xeon).", "r²SCAN+rVV10 elastic constants in VASP, with no result: 297 s on 16 vCPUs (Intel Xeon)."]}